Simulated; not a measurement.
{"formula": "Co6Ni5Rh", "space_group": "Cmmm", "property": "magnetocrystalline anisotropy and orbital moments", "method": {"name": "r²SCAN with spin–orbit coupling, in the projected form, by second variation, summed by tetrahedra, without the spins' canting", "program": "dft", "known_error": "On 20 ferromagnetic metals in our tests, given their measured structures and orders, it had the measured easy direction for 16 and the anisotropy constant within a factor of two for 10, but another order can reverse its sign. r²SCAN has no unique form for spins that can tilt. On 60 random magnets with small cells, in the DFT code but with smearing, older PAW data and coarser k-meshes, the spin–orbit part in its multicollinear form, which we trust less, differed from the projected form's by a median of 21%, and had the other sign for 6."}, "notes": ["The anisotropy field is 2K/M, the magnetic hardness is √(K/μ₀M²), and the bound on the energy product is for a coercivity as large as that field.", "The anisotropy is for 0 K, and includes the dipolar energy. We haven't tested the orbital moments against measurements.", "An element's sites are numbered as they come in the structure.", "The remaining notes are on the crystal's structure and ground state.", "r²SCAN puts the magnetic metals Cr, Fe and Co too low in energy beside many of their compounds, so one that has been made can seem unstable, most of all where that element is among its competing phases.", "r²SCAN can give a metal moments that are too large, or that the real one lacks, and can choose the wrong order."], "caution": "The crystal's structure or ground state is in some doubt; see the notes after the results.", "values": {"anisotropy_constant_MJ_per_m3": 0.13, "anisotropy_energy_meV_per_magnetic_atom": 0.0096, "easy_axis": "c", "hard_axis": "b", "direction_is_clear_of_the_k_point_error": true, "anisotropy_field_T": 0.23, "magnetic_hardness_parameter": 0.28, "bound_on_the_energy_product_kJ_per_m3": 216, "spin_magnetisation_T": 1.42, "orbital_moments_μB": {"spins along c": {"Co1": 0.086, "Co2": 0.081, "Ni1": 0.049, "Ni2": 0.049, "Ni3": 0.044, "Rh": 0.054}, "spins along a": {"Co1": 0.081, "Co2": 0.077, "Ni1": 0.045, "Ni2": 0.043, "Ni3": 0.045, "Rh": 0.054}}}, "structure": {"cell": {"a": 3.545, "b": 10.292, "c": 7.229}, "sites": [["Co", "4k", 0, 0, 0.2449], ["Co", "8n", 0, 0.3313, 0.2466], ["Ni", "2b", 0.5, 0, 0], ["Ni", "4i", 0, 0.1667, 0], ["Ni", "4j", 0, 0.1717, 0.5], ["Rh", "2c", 0.5, 0, 0.5]], "relaxed_in": "r²SCAN", "starting_structure": "a calculated one from the Alexandria database"}, "ground_state": {"method": "r²SCAN", "program": "dft", "energy_above_hull_meV_per_atom": 22, "magnetic_order": "ferromagnetic"}, "notes_on_the_results": {"notes": ["Spin–orbit coupling is added to the collinear state by second variation. In r²SCAN the spin moments within atomic spheres are Co1 2.05, Co2 2.06, Ni1 0.83, Ni2 0.80, Ni3 0.80, Rh 0.84 μB. The magnetic atoms are taken to be those of Co1, Co2, Ni1, Ni2 and Ni3.", "The easiest direction is c. Spins along a cost 0.0096 meV per magnetic atom more, and along b, the hardest, 0.0345. The barrier between the first two is K = 0.128 MJ/m³, to within about 0.028 from the k-points and how they are summed.", "In meV per magnetic atom, the energy along a less that along c is made of +0.0212 from spin–orbit coupling in second variation with smearing, −0.0042 from removing the smearing and −0.0074 from the dipolar fields between the atoms (without a sample's shape). Half the change in each element's spin–orbit energy is Co +0.0202, Ni +0.0062, Rh −0.0049. That splits what two elements cause together equally between them, and would add up to the first part if second order were exact.", "Orbital moments are means over a site's atoms, projected on orthogonalised (Löwdin) atomic orbitals, in second variation, and positive where parallel to the atom's spin.", "The dipolar part is summed over the spin density of the run without spin–orbit coupling. It leaves out each atom's field on itself, taking an atom to be all the points that lie nearest to it. With touching spheres as the atoms, it would be −0.0073 meV per magnetic atom, in place of −0.0074.", "In its projected form, r²SCAN sees the spin density only along the direction that is being tested, so a tilt of the spins away from that direction has no exchange field. Symmetry lets the spins cant when they lie along some of these directions. The projected form leaves out the energy of that canting, which can exceed the whole anisotropy, and reverse its sign.", "The finest k-mesh has 8,748 points. The directions' energies are summed on it by tetrahedra, which have no smearing but converge more slowly with the k-mesh. The density, the spin and orbital moments and the elements' shares have a Gaussian smearing of 0.1 eV. The PAW data and the cutoff, of 561 eV, are the defaults of the DFT code.", "The remaining notes are on the crystal's structure and ground state.", "The ground state leaves out spin–orbit coupling, which is strong on Rh, and can change or remove the moments, and with them the order and any gap."]}, "run_times": {"this_property": ["r²SCAN single point (12 atoms, 324 k-points, spin-polarised): 27 s on 8 vCPUs (Intel Xeon).", "NumPy and SciPy, dipolar sum over the spin density: 4 s on 8 vCPUs (Intel Xeon).", "r²SCAN single point with force-theorem magnetic anisotropy, continued from the converged state, 2 runs (12 atoms, 324 k-points, spin-polarised): 5.1 min (2,592-point k-mesh for the non-self-consistent bands) and 11 min (8,748-point k-mesh for the non-self-consistent bands) on 8 vCPUs (Intel Xeon).", "Together these used 2.2 vCPU-hours."]}}